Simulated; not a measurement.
{"formula": "CrTi2(PO4)3", "space_group": "C2/c", "property": "phonon spectrum", "method": {"name": "harmonic phonons by finite displacements in r²SCAN+U", "program": "Our DFT code for the forces and phonopy 4.13 for the interpolation, with our own scripts for the force constants and sums", "known_error": "In our tests of r²SCAN, 11 of 136 crystals with a measured structure had an imaginary mode, and in 7 crystals whose lowest mode was at 20i to 73i cm⁻¹, VASP's lay within 9 cm⁻¹ of it."}, "notes": ["The force constants are from frozen waves at 6 distinct wavevectors, on a superlattice that is at least 16 Å across.", "The zone's boundary is listed only where a wave doubles the cell.", "The dispersion's lines are in the reciprocal axes of the conventional cell, and run from Γ up to the wave that doubles the primitive cell. A point with * is interpolated, which is least sure for the lowest branches, and can make a real mode imaginary. Without the LO–TO splitting, its longitudinal modes may be too low at ζ = 0, and any interpolated point is less sure. Only the lowest and the highest modes are listed, and … stands for the rest.", "A negative frequency is an imaginary one.", "Wavevectors q are in the reciprocal axes of the conventional cell.", "The remaining notes are on the crystal's structure and ground state.", "In our tests on oxides, the gap in r²SCAN with a U missed measured ones by 0.5 eV on average, and was about as often too wide as too narrow.", "r²SCAN+U can choose the wrong magnetic order, or give one to a crystal that really has none.", "With a U, an order of the d orbitals can distort a crystal far more than it really does."], "caution": "Some of these results are doubtful; see the notes after them.", "values": {"has_imaginary_modes": true, "most_imaginary_frequency_cm-1": -294, "most_imaginary_at": "Γ", "highest_frequency_cm-1": 1074, "optical_frequencies_at_gamma_cm-1": [-294, -101, 93, 102, 104, 110, 114, 116, 121, 124, 131, 148, 158, 163, 171, 172, 183, 189, 195, 196, 197, 208, 210, 218, 223, 226, 240, 243, 247, 250, 253, 253, 259, 262, 271, 275, 279, 280, 293, 296, 313, 333, 336, 341, 345, 350, 350, 351, 359, 364, 365, 386, 389, 394, 438, 444, 444, 444, 450, 453, 462, 469, 471, 529, 532, 535, 542, 546, 548, 554, 555, 562, 565, 574, 578, 603, 654, 668, 669, 674, 687, 757, 778, 947, 953, 957, 973, 975, 976, 977, 988, 997, 1015, 1032, 1032, 1033, 1038, 1038, 1042, 1054, 1055, 1058, 1061, 1063, 1074], "frequencies_at_zone_boundary_cm-1": {"q = (1, 0, 0)": [-221, -84, 39, 69, 71, 93, 105, 108, 109, 116, 121, 123, 130, 132, 135, 155, 168, 168, 177, 177, 188, 188, 192, 194, 203, 204, 219, 221, 228, 234, 234, 238, 240, 249, 250, 255, 263, 265, 266, 270, 278, 287, 305, 318, 326, 330, 332, 335, 345, 352, 352, 354, 369, 374, 383, 403, 407, 408, 418, 441, 445, 457, 460, 462, 472, 473, 526, 535, 536, 538, 556, 557, 557, 562, 562, 571, 571, 587, 644, 656, 666, 666, 666, 682, 783, 804, 948, 952, 962, 962, 979, 984, 985, 987, 1007, 1020, 1022, 1028, 1034, 1035, 1037, 1040, 1048, 1054, 1058, 1059, 1059, 1068], "q = (1/2, 1/2, 1/2)": [-207, -137, 58, 72, 89, 100, 107, 109, 114, 119, 123, 126, 128, 134, 142, 150, 159, 163, 172, 175, 178, 180, 185, 190, 208, 212, 218, 222, 224, 234, 235, 237, 243, 248, 252, 260, 262, 264, 265, 271, 281, 287, 310, 315, 315, 332, 340, 347, 350, 350, 358, 360, 365, 371, 384, 400, 402, 412, 413, 439, 444, 457, 460, 461, 465, 475, 532, 534, 544, 546, 549, 554, 558, 559, 565, 571, 573, 586, 642, 660, 662, 664, 672, 679, 791, 805, 951, 958, 960, 965, 969, 977, 983, 989, 1010, 1013, 1023, 1023, 1038, 1038, 1041, 1042, 1048, 1049, 1056, 1061, 1064, 1066], "q = (1/2, 1/2, 0)": [-200, -186, -42, 54, 94, 96, 108, 110, 114, 118, 122, 123, 131, 137, 152, 157, 159, 167, 175, 180, 181, 187, 194, 201, 204, 206, 212, 215, 220, 225, 245, 247, 247, 249, 256, 259, 261, 267, 274, 276, 279, 284, 306, 309, 316, 332, 337, 341, 345, 350, 362, 364, 368, 370, 384, 387, 409, 415, 436, 442, 443, 448, 458, 460, 467, 471, 525, 536, 542, 546, 550, 550, 555, 559, 564, 569, 573, 576, 640, 642, 662, 669, 679, 680, 777, 786, 949, 954, 959, 960, 974, 980, 981, 990, 1014, 1018, 1021, 1022, 1033, 1038, 1042, 1042, 1047, 1049, 1057, 1060, 1069, 1070], "q = (1, 0, 1/2)": [-169, -169, 69, 69, 98, 98, 104, 104, 108, 108, 131, 131, 133, 133, 150, 150, 160, 160, 179, 179, 183, 183, 196, 196, 208, 208, 215, 215, 222, 222, 242, 242, 245, 245, 254, 254, 260, 260, 274, 274, 283, 283, 311, 311, 320, 320, 339, 339, 345, 345, 364, 364, 365, 365, 388, 388, 407, 407, 436, 436, 449, 449, 459, 459, 471, 471, 534, 534, 545, 545, 550, 550, 553, 553, 569, 569, 577, 577, 641, 641, 665, 665, 680, 680, 785, 785, 955, 955, 962, 962, 967, 967, 989, 989, 1009, 1009, 1028, 1028, 1034, 1034, 1043, 1043, 1050, 1050, 1055, 1055, 1071, 1071], "q = (0, 0, 1/2)": [-128, -128, 30, 30, 97, 97, 114, 114, 119, 119, 124, 124, 139, 139, 158, 158, 170, 170, 183, 183, 184, 184, 189, 189, 203, 203, 216, 216, 234, 234, 236, 236, 246, 246, 253, 253, 256, 256, 271, 271, 279, 279, 305, 305, 327, 327, 334, 334, 350, 350, 356, 356, 359, 359, 396, 396, 406, 406, 414, 414, 443, 443, 456, 456, 474, 474, 541, 541, 545, 545, 549, 549, 565, 565, 571, 571, 574, 574, 661, 661, 664, 664, 671, 671, 812, 812, 952, 952, 967, 967, 981, 981, 983, 983, 1012, 1012, 1031, 1031, 1032, 1032, 1039, 1039, 1049, 1049, 1056, 1056, 1059, 1059]}, "dispersion_cm-1": {"(ζ, 0, 0)": {"ζ = 0": [-294, -101, 0, 0, 0, 93, 102, 104, 110, 114, 116, 121, 124, 131, 148, 158, 163, "…", 1055, 1058, 1061, 1063, 1074], "ζ = 1/2*": [-253, -96, 23, 51, 81, 97, 99, 104, 105, 115, 119, 128, 133, 135, 142, "…", 1056, 1058, 1060, 1065, 1071], "ζ = 1": [-221, -84, 39, 69, 71, 93, 105, 108, 109, 116, 121, 123, 130, 132, 135, "…", 1054, 1058, 1059, 1059, 1068]}, "(0, ζ, 0)": {"ζ = 0": [-294, -101, 0, 0, 0, 93, 102, 104, 110, 114, 116, 121, 124, 131, 148, 158, 163, "…", 1055, 1058, 1061, 1063, 1074], "ζ = 1/2*": [-206, -184, -47, 50, 80, 96, 106, 109, 116, 120, 122, 130, 141, 147, 152, "…", 1051, 1057, 1060, 1066, 1072], "ζ = 1": [-221, -84, 39, 69, 71, 93, 105, 108, 109, 116, 121, 123, 130, 132, 135, "…", 1054, 1058, 1059, 1059, 1068]}, "(0, 0, ζ)": {"ζ = 0": [-294, -101, 0, 0, 0, 93, 102, 104, 110, 114, 116, 121, 124, 131, 148, 158, 163, "…", 1055, 1058, 1061, 1063, 1074], "ζ = 1/4*": [-233, -96, -31, 50, 85, 91, 97, 106, 106, 112, 118, 126, 135, 137, 142, 149, "…", 1054, 1056, 1061, 1062, 1068], "ζ = 1/2": [-128, -128, 30, 30, 97, 97, 114, 114, 119, 119, 124, 124, 139, 139, 158, 158, 170, 170, 183, 183, 184, 184, 189, 189, 203, 203, 216, 216, 234, 234, "…", 1032, 1032, 1039, 1039, 1049, 1049, 1056, 1056, 1059, 1059]}}, "density_of_states": {"bin_width_cm-1": 100, "percent_of_modes": [3, 17, 17, 13, 9, 11, 6, 2, 0, 7, 13], "percent_imaginary": 2.2}, "mean_frequency_cm-1": null, "zero_point_energy_meV_per_atom": null, "vibrational_entropy_J_per_K_mol_atoms": null, "isochoric_heat_capacity_J_per_K_mol_atoms": null}, "structure": {"cell": {"a": 14.885, "b": 8.639, "c": 8.415, "beta": 124.34}, "sites": [["Cr", "4c", 0.25, 0.25, 0], ["Ti", "8f", 0.1053, 0.2494, 0.5676], ["P", "4e", 0, 0.5435, 0.25], ["P", "8f", 0.1451, 0.1076, 0.2402], ["O", "8f", 0.0353, 0.1553, 0.0627], ["O", "8f", 0.0578, 0.443, 0.4304], ["O", "8f", 0.0889, 0.3511, 0.7672], ["O", "8f", 0.1569, 0.1622, 0.4232], ["O", "8f", 0.1602, 0.0686, 0.756], ["O", "8f", 0.2333, 0.1821, 0.2204]], "relaxed_in": "r²SCAN+U (U = 1 eV on Cr and 1.4 eV on Ti)", "starting_structure": "a calculated one from the Materials Project"}, "ground_state": {"method": "r²SCAN+U", "program": "our DFT code", "energy_above_hull_meV_per_atom": 40, "magnetic_order": "antiferromagnetic", "kind_of_order_is_decided_in_this_method": false}, "notes_on_the_results": {"notes": ["With so small a gap the electrons are smeared by 0.15 eV, as a metal's are, which can put some of them across it.", "The band gap in r²SCAN+U is too small for Born charges, so the LO–TO splitting is left out near Γ, and the top of each band of modes may be too low. So may the highest frequency, and any gap between the bands may be too wide or not be real.", "There are imaginary modes at 6 of the 6 wavevectors that were calculated. The lowest calculated mode is 294i cm⁻¹ at Γ. It has 89% of its kinetic energy on O and 10% on Ti. O moves furthest. So the crystal, as calculated, would distort at 0 K.", "The sums over the modes don't count as values, since they need every mode to be real. With every imaginary mode, which is 2.2% of all, taken as a real one of the same size, the sums over the zone give a mean frequency of 478 cm⁻¹, a zero-point energy of 88.8 meV per atom, and at 298 K an entropy of 16.2 and a heat capacity of 16.5 J/(K·mol of atoms). The lowest gap in the spectrum runs from 376 to 383 cm⁻¹.", "The forces are those of its calculated antiferromagnetic order at 0 K.", "Its d or f orbitals are ordered, and how its modes split depends on which of their states the search found.", "The remaining notes are on the crystal's structure and ground state.", "The crystal's relaxation began in space group R-3c with 36 atoms in the primitive cell, and didn't keep that symmetry.", "The magnetic order is undecided, since the lowest states are too close to rank with confidence."]}, "run_times": {"this_property": ["Our DFT code, r²SCAN+U single point, 203 runs (spin-polarised): from 96 s (72 atoms, 64 k-points) to 23 min (144 atoms, 32 k-points) on 16 vCPUs, summing to 26 h.", "Our DFT code, r²SCAN+U single point, 50 runs (144 atoms, 32 k-points, spin-polarised): 3.0 to 12 min each on 32 vCPUs, summing to 5.9 h.", "phonopy, phonon spectrum and thermal properties from given force constants (36 atoms): 3 s on 4 vCPUs (AMD EPYC).", "phonopy, phonon density of states from given force constants (36 atoms): 2 s on 4 vCPUs (AMD EPYC).", "phonopy, phonon dispersion from given force constants (36 atoms): 1 s on 4 vCPUs (AMD EPYC).", "Together these used 609 vCPU-hours."]}}